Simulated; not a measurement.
{"conductor": "RuAl (CsCl type)", "space_group": "Pm-3m (221)", "shape": "a free-standing (110) film", "atoms_in_the_bare_cut's_repeat": "Al9Ru9", "cover_on_the_upper_face": "N", "nominal_thickness_nm_at_r²SCAN's_lattice": 1.9, "series": ["The (110) films of RuAl (CsCl type), with N on the upper face", "Covers on the 1.90 nm (110) film of RuAl (CsCl type)"], "about": "The ballistic conductance counts the channels that are open along the current, with the atoms at rest. It's the most that this perfect periodic structure could pass, with ideal contacts, and isn't a resistivity: a real line conducts far less once it's longer than a mean free path, and roughness can scatter its surface's states most.", "method": "Plane-wave PAW DFT in VASP, in r²SCAN, PBEsol and RPBE, at 450 eV, with the datasets N, Al and Ru_pv, about 13 Å of vacuum and no dipole correction. The structure is r²SCAN's, and in PBEsol and RPBE it's scaled evenly to that method's own bulk volume, without being relaxed again. The self-consistent run, which gives the work function, has a Gaussian smearing of 0.06 eV, and k-points that span 60 Å or more. In its fixed potential we took the bands and their slopes at 176 k-points in r²SCAN. Our own script then continued each level linearly across its cell of that mesh, found the chemical potential at 300 K, and averaged the number of open channels over the electrons' energies. The bulk's values are calculated likewise, along the same direction. The nominal thickness is that of a layer that holds the conductor's atoms at the bulk's mean volume for an atom. The adsorption energy is over the bare film and half of a molecule of N2, at 0 K and with no zero-point energy, so a negative one binds. 1 fΩ m² is 10⁻¹⁵ Ω m², and one quantum is 77.5 µS.", "structure_found_by": "It's a flat cut through the crystal. It keeps r²SCAN's bulk lattice along its plane, in the shortest repeat. PBEsol relaxed all its atoms, both as cut and from a shaken start with no symmetry. The shaken one ended no lower, to within 7 meV, so r²SCAN then relaxed the other. Longer repeats and other packings weren't searched, so it needn't be the lowest form, and a real film might reconstruct or break up. One N atom in each repeat was then set on the upper face at 6 places in turn, and the whole film was shaken and relaxed in PBEsol. Those ended up to 0.93 eV apart, and r²SCAN relaxed the lowest, in any symmetry that it nearly had and that cost it no energy. Other coverages, other orders and starts beneath the face weren't tried. The cover has one atom in each repeat of the bare film, or 7.9 per nm². It's perfectly ordered, so it changes the bands but scatters nothing. Its atoms lie 3.0 Å apart, in rows that are 4.2 Å apart and run at 0° to [001] and 90° to [1-10]. r²SCAN's relaxation has 0.1 eV of smearing, and k-points that span 40 Å or more. With those it also tried a start with parallel moments and one with mixed signs. No moment of 0.1 μB stayed that lowers the cell by 3 meV, so the final runs start with no spin. r²SCAN was also searched again with its final run's settings, from parallel and mixed moments, and the lowest settled state is taken if it's over 3 meV lower, in that method alone and with no further relaxation. Another magnetic order may be lower still. The bare film, with which it's compared, is magnetic.", "tests": "Our sums gave free electrons' exact conductance within 1% in one, two and three dimensions, but they can miscount at a node or a small gap, usually upwards, unless the mesh there is very fine. Several metals' bulk conductances are within about 1% of those that a second code, our DFT code, gave by another method, and CoSi's and CuAl2's within 3%. A finer mesh moved most tested bulks' by at most about 1%. In seven films, of Cu, Ru, Mo, NiAl, MoP, CoSi and NbAs, a cutoff of 600 eV, 5 Å more vacuum, denser k-points or a finer mesh for the bands moved r²SCAN's conductance by at most 1.1%, its excess energy by 0.4% and its work function by 0.03 eV (0.7%). ", "lab_check": "The conductance hasn't been checked against measurements. The work functions missed our check, on 24 clean faces of ten elements, in films of 1.5 nm or more, against Derry, Kern and Worth's recommended values (as arXiv:1902.07811 quotes them). On average r²SCAN's were 0.28 eV (5.9%) off, PBEsol's 0.20 eV (4.2%) and RPBE's 0.41 eV (8.7%), mostly too low, where our mark was 5%. Their changes between faces were 38 to 43% off, against a mark of 35%, though about 89% had the right sign.", "doubts": ["Some of these results are doubtful; see the notes after them."], "results": {"r²SCAN": {"ballistic_conductance_along": {"[001]": {"in_quanta_of_2e2_over_h_per_nm_of_width": 25.1, "per_area_of_the_cross_section_per_fOhm_m2": 1.02, "the_bulk's_per_fOhm_m2": 1.27, "over_the_bulk's": 0.808, "over_the_bare_film's": 0.871, "quanta_with_the_chemical_potential_shifted_by_eV": {"-0.2": 26.7, "-0.1": 26.4, "+0.1": 22.0, "+0.2": 19.8}, "percent_in_the_up_spin": 49, "conductivity_over_the_bulk's_if_all_states_had_one_lifetime": 0.554}, "[1-10]": {"in_quanta_of_2e2_over_h_per_nm_of_width": 17.8, "per_area_of_the_cross_section_per_fOhm_m2": 0.728, "the_bulk's_per_fOhm_m2": 1.36, "over_the_bulk's": 0.535, "over_the_bare_film's": 0.785, "quanta_with_the_chemical_potential_shifted_by_eV": {"-0.2": 19.7, "-0.1": 19.2, "+0.1": 15.5, "+0.2": 13.2}, "percent_in_the_up_spin": 48, "conductivity_over_the_bulk's_if_all_states_had_one_lifetime": 0.349}}, "density_of_states_at_the_chemical_potential_per_eV_and_atom_of_the_conductor": 0.833, "the_bulk's_density_of_states": 0.773, "mean_of_the_two_faces'_work_functions_eV": 5.26, "adsorption_energy_eV_per_atom": -0.17, "moments_in_the_atoms'_spheres_muB": {"least": -0.02, "most": 0.35, "sum": 0.53}, "another_state_of_the_spins": {"from": "the relaxation's own state, so the values above are from larger starting moments", "the_cell's_energy_over_the_state_above_eV": 0.004, "moments_muB": "none", "conductance_per_area_per_fOhm_m2": {"[001]": 1.04, "[1-10]": 0.735}}}, "PBEsol": {"lengths_scaled_by": 0.9978, "ballistic_conductance_along": {"[001]": {"in_quanta_of_2e2_over_h_per_nm_of_width": 25.8, "per_area_of_the_cross_section_per_fOhm_m2": 1.05, "the_bulk's_per_fOhm_m2": 1.28, "over_the_bulk's": 0.823, "over_the_bare_film's": 0.859, "quanta_with_the_chemical_potential_shifted_by_eV": {"-0.2": 26.7, "-0.1": 27.4, "+0.1": 23.1, "+0.2": 20.4}, "conductivity_over_the_bulk's_if_all_states_had_one_lifetime": 0.55}, "[1-10]": {"in_quanta_of_2e2_over_h_per_nm_of_width": 17.7, "per_area_of_the_cross_section_per_fOhm_m2": 0.724, "the_bulk's_per_fOhm_m2": 1.37, "over_the_bulk's": 0.529, "over_the_bare_film's": 0.773, "quanta_with_the_chemical_potential_shifted_by_eV": {"-0.2": 19.7, "-0.1": 19.3, "+0.1": 15.2, "+0.2": 13.5}, "conductivity_over_the_bulk's_if_all_states_had_one_lifetime": 0.333}}, "density_of_states_at_the_chemical_potential_per_eV_and_atom_of_the_conductor": 0.897, "the_bulk's_density_of_states": 0.794, "mean_of_the_two_faces'_work_functions_eV": 5.26, "adsorption_energy_eV_per_atom": -0.32}, "RPBE": {"lengths_scaled_by": 1.0125, "ballistic_conductance_along": {"[001]": {"in_quanta_of_2e2_over_h_per_nm_of_width": 25.4, "per_area_of_the_cross_section_per_fOhm_m2": 1.02, "the_bulk's_per_fOhm_m2": 1.24, "over_the_bulk's": 0.825, "over_the_bare_film's": 0.871, "quanta_with_the_chemical_potential_shifted_by_eV": {"-0.2": 26.0, "-0.1": 26.9, "+0.1": 21.9, "+0.2": 19.0}, "conductivity_over_the_bulk's_if_all_states_had_one_lifetime": 0.55}, "[1-10]": {"in_quanta_of_2e2_over_h_per_nm_of_width": 17.6, "per_area_of_the_cross_section_per_fOhm_m2": 0.708, "the_bulk's_per_fOhm_m2": 1.33, "over_the_bulk's": 0.533, "over_the_bare_film's": 0.769, "quanta_with_the_chemical_potential_shifted_by_eV": {"-0.2": 19.6, "-0.1": 19.1, "+0.1": 15.1, "+0.2": 12.9}, "conductivity_over_the_bulk's_if_all_states_had_one_lifetime": 0.334}}, "density_of_states_at_the_chemical_potential_per_eV_and_atom_of_the_conductor": 0.966, "the_bulk's_density_of_states": 0.855, "mean_of_the_two_faces'_work_functions_eV": 5.07, "adsorption_energy_eV_per_atom": 0.17}}, "agreement_on_the_conductance_per_area": {"[001]": {"range_across_methods_as_percent_of_their_mean": 3, "it_is": "below the bulk's in every method"}, "[1-10]": {"range_across_methods_as_percent_of_their_mean": 3, "it_is": "below the bulk's in every method"}}, "inside_the_film": {"about": "In r²SCAN. The shares of the conductance along [001] weigh each state by its projections on the atoms' spheres, which favour d orbitals.", "layers": 9, "spacings_of_the_top_layers_in_the_bulk_and_here_A": [[2.109, 2.159], [2.109, 2.099], [2.109, 2.115]], "the_cover": {"atoms_per_nm2": 7.9, "height_over_the_conductor's_highest_atom_A": 1.0, "bonds_within_1.25_times_its_shortest_A": {"Al": [1.89], "Ru": [1.92, 1.92]}, "percent_of_the_conductance": 3.4}, "percent_of_the_conductance_by_layer_from_the_top": [["AlRu", 9.4], ["AlRu", 6.8], ["AlRu", 8.8], ["AlRu", 12.7], ["AlRu", 12.3], ["AlRu", 11.7], ["AlRu", 11.0], ["AlRu", 11.4], ["AlRu", 12.3]]}, "structure_in_r²SCAN": {"repeat_A": [[2.983, 0.0, 0.0], [0.0, 4.2186, 0.0]], "currents'_directions": {"[001]": [1.0, 0.0, 0.0], "[1-10]": [0.0, 1.0, 0.0]}, "atoms_A": [["Al", 1.491, 2.103, 7.559], ["Ru", -0.001, -0.006, 7.526], ["Al", 1.491, -0.017, 9.623], ["Ru", -0.001, 2.091, 9.646], ["Al", 1.491, 2.089, 11.741], ["Ru", -0.001, -0.021, 11.732], ["Al", 1.491, -0.027, 13.842], ["Ru", -0.001, 2.084, 13.851], ["Al", 1.491, 2.075, 15.964], ["Ru", -0.001, -0.034, 15.952], ["Al", 1.491, -0.044, 18.063], ["Ru", -0.001, 2.062, 18.072], ["Al", 1.491, 2.063, 20.196], ["Ru", -0.001, -0.046, 20.168], ["Al", 1.491, -0.057, 22.202], ["Ru", -0.001, 2.052, 22.361], ["Al", 1.491, 2.128, 24.367], ["Ru", -0.001, -0.044, 24.513], ["N", 1.491, 0.625, 25.516]]}, "notes_on_the_results": {"doubts": ["It has moments in r²SCAN, unlike the bulk in these runs. r²SCAN tends to overestimate a metal's moments, so they may be too large or spurious.", "Only r²SCAN's values are of a state with spin, as the other methods' final runs have none, which is part of their spread.", "In r²SCAN its moments gain under 5 meV, and weren't checked on denser k-points, so the state with no spin may be as low.", "In r²SCAN two starts ended in different states of the spins. ", "Of the bare film. The methods differ by over half on the largest moment, which is part of their spread."]}, "run_times": ["r²SCAN relaxation of a bulk crystal, in VASP (2 atoms): 20 s on 16 vCPUs (AMD EPYC).", "r²SCAN bands of a bulk crystal, in VASP (2 atoms): 431 s on 16 vCPUs (Intel Xeon).", "PBEsol relaxation of a bulk crystal, in VASP, 2 runs (2 atoms): 6 to 12 s each on 16 vCPUs (AMD EPYC, Intel Xeon).", "PBEsol bands of a bulk crystal, in VASP (2 atoms): 132 s on 16 vCPUs (Intel Xeon).", "RPBE relaxation of a bulk crystal, in VASP, 2 runs (2 atoms): 7 to 16 s each on 16 vCPUs (AMD EPYC).", "RPBE bands of a bulk crystal, in VASP (2 atoms): 176 s on 16 vCPUs (Intel Xeon).", "PBEsol relaxation of a film, in VASP, 9 runs (18 to 19 atoms): 167 to 2,665 s each on 16 vCPUs (AMD EPYC, Intel Xeon).", "r²SCAN relaxation of a film, in VASP, 3 runs (18 to 19 atoms): 926 to 2,199 s each on 16 vCPUs (AMD EPYC).", "r²SCAN single point of a film, in VASP, 10 runs (18 to 19 atoms): 1,362 to 11,477 s each on 16 vCPUs (AMD EPYC, Intel Xeon).", "r²SCAN bands of a film, in VASP, 3 runs (18 to 19 atoms): 3,018 to 10,873 s each on 16 vCPUs (AMD EPYC, Intel Xeon).", "r²SCAN single point of a bulk crystal, in VASP (2 atoms): 220 s on 16 vCPUs (AMD EPYC).", "PBEsol bands of a film, in VASP, 2 runs (18 to 19 atoms): 1,303 to 2,502 s each on 16 vCPUs (Intel Xeon).", "PBEsol single point of a film, in VASP, 2 runs (18 atoms): 738 to 1,541 s each on 16 vCPUs (AMD EPYC, Intel Xeon).", "PBEsol single point of a bulk crystal, in VASP (2 atoms): 42 s on 16 vCPUs (AMD EPYC).", "RPBE bands of a film, in VASP, 2 runs (18 to 19 atoms): 1,279 to 3,038 s each on 16 vCPUs (Intel Xeon).", "RPBE single point of a film, in VASP, 2 runs (18 atoms): 1,406 to 1,559 s each on 16 vCPUs (AMD EPYC).", "RPBE single point of a bulk crystal, in VASP (2 atoms): 80 s on 16 vCPUs (AMD EPYC).", "PBEsol relaxation of a film, in VASP, which ended unfinished (19 atoms): 2,939 s on 16 vCPUs (AMD EPYC).", "r²SCAN relaxation of a molecule, in VASP, 2 runs (2 atoms): 21 to 35 s each on 16 vCPUs (AMD EPYC).", "r²SCAN single point of a molecule, in VASP (2 atoms): 20 s on 16 vCPUs (AMD EPYC).", "PBEsol relaxation of a molecule, in VASP, 2 runs (2 atoms): 8 to 25 s each on 16 vCPUs (AMD EPYC, Intel Xeon).", "PBEsol single point of a molecule, in VASP (2 atoms): 11 s on 16 vCPUs (AMD EPYC).", "RPBE relaxation of a molecule, in VASP, 2 runs (2 atoms): 7 to 18 s each on 16 vCPUs (AMD EPYC, Intel Xeon).", "RPBE single point of a molecule, in VASP (2 atoms): 19 s on 16 vCPUs (AMD EPYC)."]}